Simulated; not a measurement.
{"formula": "FeCoNiZn", "space_group": "F-43m", "property": "optical response and colour of a metal", "method": {"name": "r²SCAN", "program": "dft", "known_error": "In our tests on 21 metals, its reflectance near 633 nm missed the measured one by 4 percentage points in the median, but by 19 to 28 in copper, TiN and AuAl₂, and in an earlier test by 38 in VN."}, "notes": ["The spectrum is that of independent particles, without local fields or spin–orbit coupling. The free electrons' damping isn't calculated, but taken as 0.1 eV. The transitions between bands are smeared by 0.1 eV, and their lifetimes, which would smooth peaks and dips, are left out.", "A reflectance is a flat surface's at normal incidence, and the colour is that of its mirror reflection in daylight. They and ε are means over polarisations. The film is free-standing and has that mean ε, and the sunlight is AM1.5G. The sphere is far smaller than the wavelength, and a value for a range is a mean over photon energy. The dip is the lowest clear local minimum from 390 to 750 nm, and its place is only rough.", "These are the figures of the magnetic order that is given, and can change much with that order. The plasma energy and colour can be far off if the moments are false.", "The lowest plasmon is taken as the first energy at which ε₁ rises through zero with an ε₂ under 2, or under 5 if that zero is sharp. The strongest peak of energy loss can lie far higher.", "The remaining notes are on the crystal's structure and ground state.", "r²SCAN puts the magnetic metals Cr, Fe and Co too low in energy beside many of their compounds, so one that has been made can seem unstable, most of all where that element is among its competing phases.", "r²SCAN can give a metal moments that are too large, or that the real one lacks, and can choose the wrong order."], "structure": {"cell": {"a": 5.685}, "sites": [["Fe", "4a", 0, 0, 0], ["Co", "4c", 0.25, 0.25, 0.25], ["Ni", "4d", 0.75, 0.75, 0.75], ["Zn", "4b", 0.5, 0.5, 0.5]], "relaxed_in": "r²SCAN", "starting_structure": "a calculated one from the Open Quantum Materials Database"}, "values": {"unscreened_plasma_energy_of_free_electrons_eV": 6.49, "lowest_plasmon_eV": 6.86, "interband_onset_eV": null, "reflectance_percent": {"450 nm": 66, "550 nm": 60, "633 nm": 55, "650 nm": 56}, "permittivity_at_633_nm": {"ε1": 0.16, "ε2": 21}, "dip_in_reflectance": {"wavelength_nm": 610, "reflectance_percent": 54}, "interband_ε2": {"0.5 eV": 1.2, "0.75 eV": 2.2, "1 eV": 9.2, "1.25 eV": 19, "1.5 eV": 26, "2 eV": 21, "3 eV": 11, "5 eV": 5.7}, "colour_CIELAB": {"L*": 81, "a*": -4, "b*": -5, "C*": 7}, "sunlight_absorbed_by_an_opaque_piece_percent": 37, "daylight_through_a_10_nm_film_percent": 16, "absorption_of_a_small_sphere_in_water_um2_per_um3": {"400 to 700 nm": 13, "700 to 1350 nm": 5.7}, "mean_interband_ε2_from_800_to_2500_nm": 11}, "ground_state": {"method": "r²SCAN", "program": "dft", "energy_above_hull_meV_per_atom": 78, "magnetic_order": "ferromagnetic"}, "notes_on_the_results": {"notes": ["The mean ε₁ first rises through zero at 1.32 eV, but with an ε₂ of 19 that is too damped to count as a plasmon. The lowest zero that is sharp, or has little loss, is the plasmon at 6.86 eV.", "Up to 8 eV, the mean ε₂ of the transitions between bands has local peaks of 36 at 1.6 eV and 31 at 2.3 eV. It is already over 1 at 0.3 eV, the lowest energy that is looked at, so no onset is given. A clear window, in which it stays under 1 just above the plasmon, is looked for only where the plasmon lies under 5 eV.", "Between 0.5 and 5 eV, a small sphere of it in water absorbs with its most prominent peak at 1.00 eV, where its cross-section for each volume is 7.5 μm² per μm³ and ε is −6.9 + 13i. By 5 eV that cross-section has risen further, to 69. The sphere's plasmon needs ε₁ near −3.5 and a small ε₂."]}, "run_times": {"this_property": ["r²SCAN single point with independent-particle optics (4 atoms, 17×17×17 k-mesh, 67 bands, k·p interpolation between the k-points, spin-polarised): 2.2 min on 4 vCPUs (Intel Xeon)."]}}